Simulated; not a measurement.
{"formula": "La2MgRh4Sb3", "space_group": "P-4m2", "property": "relaxed structure and formation energy", "method": {"name": "r²SCAN", "program": "dft", "known_error": "On compounds other than oxides and halides in our tests, it missed measured formation enthalpies by 0.06 eV per atom and volumes by 1.6% on average. Its competing phases and elements may have used any of our builds. Put on one zero, their energies agreed within 0.13 meV per atom in nine of ten, but about one magnetic run in fifty ended in another state."}, "notes": ["A learned potential took the relaxation's first steps, and DFT finished it. No distortion of lower symmetry was looked for, except any that an order of spins or orbitals brings, so the crystal may be unstable against one.", "The values with spin–orbit coupling rest on a further run, with no atom moved. All the others leave it out.", "The hull is built from a list of measured and predicted phases of these elements, in the same method. Most of those were relaxed by a learned potential and then loosely by DFT, which in a few left the potential's cell as it was.", "In our tests the cohesive energies of 22 transition metals missed by 0.4 eV per atom on average, and a compound carries its elements' errors in proportion.", "The states at the Fermi level are averaged over about 0.1 eV.", "A label such as Rh1 counts that element's sites, in the structure's order.", "Our list of phases has no other structure of this formula, so none was compared."], "structure": {"cell": {"a": 4.395, "c": 10.98}, "sites": [["La", "2g", 0, 0.5, 0.249], ["Mg", "1a", 0, 0, 0], ["Rh", "1c", 0.5, 0.5, 0.5], ["Rh", "1d", 0, 0, 0.5], ["Rh", "2g", 0, 0.5, 0.8662], ["Sb", "1b", 0.5, 0.5, 0], ["Sb", "2g", 0, 0.5, 0.6325]], "relaxed_in": "r²SCAN", "before_relaxation": {"source": "a calculated one from the Alexandria database", "space_group": "P-4m2", "cell": {"a": 4.436, "c": 10.944}, "sites": [["La", "2g", 0, 0.5, 0.2495], ["Mg", "1a", 0, 0, 0], ["Rh", "1c", 0.5, 0.5, 0.5], ["Rh", "1d", 0, 0, 0.5], ["Rh", "2g", 0, 0.5, 0.8674], ["Sb", "1b", 0.5, 0.5, 0], ["Sb", "2g", 0, 0.5, 0.6325]]}}, "values": {"formation_energy_eV_per_atom": -0.924, "energy_above_hull_meV_per_atom": 4, "cohesive_energy_eV_per_atom": 4.82, "band_gap_eV": 0.0, "states_at_fermi_level_per_eV_per_atom": 0.54, "unenhanced_sommerfeld_coefficient_mJ_per_K2_per_mol_of_atoms": 1.28, "density_g_per_cm3": 8.45, "volume_Å3_per_atom": 21.21, "magnetic_order": "none", "formation_energy_with_spin_orbit_eV_per_atom": -0.92, "band_gap_with_spin_orbit_eV": 0.0, "states_at_fermi_level_with_spin_orbit_per_eV_per_atom": 0.54, "dimensions_of_bonding": 3, "is_polar": false, "nearest_neighbours_Å": {"Rh–Sb": 2.57, "Mg–Rh": 2.64, "La–Rh": 3.36}, "neighbours": {"La": "8 Rh (4 at 3.36 and 4 at 3.53 Å), 6 Sb (4 at 3.37 and 2 at 3.51 Å) and 2 Mg at 3.51 Å", "Mg": "4 Rh at 2.64 Å, 4 Sb at 3.11 Å and 4 La at 3.51 Å [distorted cuboctahedron]", "Rh1 and Rh2": "4 Sb at 2.64 Å, 4 Rh at 3.11 Å and 4 La at 3.53 Å", "Rh3": "3 Sb (1 at 2.57 and 2 at 2.64 Å), 2 Mg at 2.64 Å and 4 La at 3.36 Å", "Sb1": "4 Rh at 2.64 Å, 4 Mg at 3.11 Å and 4 La at 3.51 Å [distorted cuboctahedron]", "Sb2": "5 Rh (1 at 2.57 and 4 at 2.64 Å) and 4 La at 3.37 Å"}, "lowest_mixture_of_other_formulas": [{"formula": "LaRhSb", "space_group": "Pnma", "share_of_atoms": 0.4, "formation_energy_eV_per_atom": -1.1, "structure_is_from": "the Materials Project"}, {"formula": "LaRh2Sb2", "space_group": "P4/nmm", "share_of_atoms": 0.333, "formation_energy_eV_per_atom": -0.944, "structure_is_by_analogy": true}, {"formula": "Mg3Rh4Sb", "space_group": "Im-3m", "share_of_atoms": 0.267, "formation_energy_eV_per_atom": -0.649, "structure_is_from": "our own calculations"}], "energy_above_that_mixture_meV_per_atom": 4}, "notes_on_the_results": {"notes": ["The formation energy is relative to double hcp La, hcp Mg, fcc Rh and rhombohedral Sb.", "No lower state came from starting with parallel or opposed spins."]}, "run_times": {"relaxation_and_ground_state": ["The learned potential PET-MAD, first guess at the structure, which DFT may not use (10 atoms): 13 s on 4 vCPUs (AMD EPYC).", "r²SCAN single point, 8 runs (10 atoms): from 16 s (200 k-points, light settings) to 54 s (200 k-points, spin-polarised, light settings) on 4 vCPUs (AMD EPYC), summing to 4.0 min.", "r²SCAN single point, 3 runs (20 atoms, spin-polarised, light settings): from 35 s (100 k-points) to 45 s (128 k-points) on 16 vCPUs (AMD EPYC), summing to 1.9 min.", "r²SCAN relaxation (10 atoms, 196 k-points, 6 steps): 14 s on 16 vCPUs (AMD EPYC).", "r²SCAN single point with band energies (10 atoms, 200 k-points, bands at 121 k-points): 12 s on 16 vCPUs (AMD EPYC).", "r²SCAN single point with density of states (10 atoms, 147 k-points, 1,176-point k-mesh for the density of states): 13 s on 16 vCPUs (AMD EPYC).", "r²SCAN+SOC single point with density of states (10 atoms, 147 k-points, 1,176-point k-mesh for the density of states): 46 s on 16 vCPUs (AMD EPYC).", "Together these used 71 vCPU-minutes."]}}